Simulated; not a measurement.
{"formula": "BaCoO3", "space_group": "P6_3/mmc", "property": "infrared spectrum", "method": {"name": "PBEsol+U (U = 3.32 eV on Co), from the harmonic vibrations at Γ and the Born charges", "program": "dft", "known_error": "In our tests of r²SCAN on 200 measured infrared and Raman lines of 41 crystals, half of the frequencies were within 1.6% and nine in ten within 7%, soft ones worst, but no intensity was compared with a measurement; none of those tests was in PBEsol+U."}, "notes": ["By symmetry, the optical modes are 4Ag + 4B1g + B2g + 3B3g, seen in Raman spectra alone; 4B1u + 5B2u + 4B3u, seen in infrared spectra alone; and 2Au, seen in neither.", "The lines are at their harmonic, transverse frequencies. Stability away from Γ wasn't calculated. Only some are described one by one, mostly the strongest. Intensities are areas, averaged over directions and for a mole of the formula as it's written. A relative one has the largest as 100, and is null where symmetry forbids the line. Brackets give the direction of the field that is absorbed. Only the main shares of the kinetic energy are given. A line with no motion named may still stretch bonds.", "The remaining notes are on the crystal's structure and ground state.", "In our tests on oxides, the gap in r²SCAN with a U missed measured ones by 0.5 eV on average, and was about as often too wide as too narrow.", "r²SCAN+U can choose the wrong magnetic order, or give one to a crystal that really has none."], "caution": "Some of these results are doubtful; see the notes after them.", "structure": {"cell": {"a": 5.668, "c": 4.76}, "sites": [["Ba", "2c", "1/3", "2/3", 0.25], ["Co", "2a", 0, 0, 0], ["O", "6h", 0.8523, 0.7046, 0.25]], "relaxed_in": "r²SCAN+U (U = 2.3 eV on Co)", "starting_structure": "a calculated one from the Materials Project"}, "values": {"infrared_active_lines": 13, "strongest_line_cm-1": 466, "its_intensity_km_per_mol": 1075, "total_intensity_km_per_mol": 3031, "highest_polar_longitudinal_frequency_cm-1": 670, "lines": [{"frequency_cm-1": 30, "symmetry": "B1u (∥ c)", "relative_intensity": 12, "raman_active": false, "kinetic_energy": "Ba 44%, Co 30%, O 26%"}, {"frequency_cm-1": 133, "symmetry": "B3u (∥ a)", "relative_intensity": 17, "raman_active": false, "kinetic_energy": "Ba 43%, Co 32%, O 25%"}, {"frequency_cm-1": 138, "symmetry": "B2u (∥ b)", "relative_intensity": 18, "raman_active": false, "kinetic_energy": "Ba 44%, Co 30%, O 26%"}, {"frequency_cm-1": 414, "symmetry": "B1u (∥ c)", "relative_intensity": 57, "raman_active": false, "kinetic_energy": "O 79%, Co 21%", "motion": "stretches Co–O"}, {"frequency_cm-1": 457, "symmetry": "B2u (∥ b)", "relative_intensity": 2, "raman_active": false, "kinetic_energy": "O 56%, Co 44%"}, {"frequency_cm-1": 466, "symmetry": "B1u (∥ c)", "relative_intensity": 100, "raman_active": false, "kinetic_energy": "O 64%, Co 36%", "motion": "stretches Co–O"}, {"frequency_cm-1": 591, "symmetry": "B2u (∥ b)", "relative_intensity": 38, "raman_active": false, "kinetic_energy": "O 62%, Co 38%", "motion": "stretches Co–O"}, {"frequency_cm-1": 622, "symmetry": "B3u (∥ a)", "relative_intensity": 35, "raman_active": false, "kinetic_energy": "O 62%, Co 38%", "motion": "stretches Co–O"}, {"frequency_cm-1": 649, "symmetry": "Ag", "relative_intensity": null, "raman_active": true, "kinetic_energy": "O 100%", "motion": "stretches Co–O"}], "all_absorbing_lines_cm-1": [30, 133, 138, 261, 313, 401, 403, 414, 457, 466, 591, 622, 635], "their_relative_intensities": [12, 17, 18, 0, 0, 2, 0, 57, 2, 100, 38, 35, 0]}, "ground_state": {"method": "r²SCAN+U", "program": "dft", "energy_above_hull_meV_per_atom": 0, "magnetic_order": "ferromagnetic", "kind_of_order_is_decided_in_this_method": false}, "notes_on_the_results": {"notes": ["Perturbation theory here doesn't take r²SCAN+U with spin, so the crystal was relaxed again in PBEsol+U, with a U of 3.32 eV on Co. These results are for that crystal, and the structure that is given is the one from which it began. The new cell is 3.1% smaller, with the space group Cmcm, and its gap on the k-mesh is 0.58 eV. Any axes, sites and symmetries in these results are that group's.", "The Born charges, as means over directions and each element's atoms, are 3.12 for Ba, 2.68 for Co and −1.94 for O.", "The polar mode at 30 cm⁻¹ is so soft that a small error in the forces would move it far.", "The remaining notes are on the crystal's structure and ground state.", "The magnetic order is undecided, since the lowest states are too close to rank with confidence.", "The gap depends on the order: in r²SCAN+U and on the same k-points, another state, with opposed spins and no net moment, has a gap that is 0.05 eV wider."]}, "run_times": {"this_property": ["PBEsol+U single point, 6 runs (10 atoms, spin-polarised): from 4 s (48 k-points, light settings) to 34 s (72 k-points) on 4 vCPUs (AMD EPYC), summing to 87 s.", "PBEsol+U search for the lowest filling of the orbitals, 2 runs (10 atoms, 3×3×3 k-mesh, spin-polarised, light settings): 3 s to 2.0 min each on 4 vCPUs (AMD EPYC).", "PBEsol+U relaxation (10 atoms, 126 k-points, spin-polarised, 12 steps): 1.7 min on 4 vCPUs (AMD EPYC).", "PBEsol+U relaxation (10 atoms, 288 k-points, spin-polarised, 2 steps): 15 s on 16 vCPUs (Intel Xeon).", "PBEsol+U single point with band energies (10 atoms, 288 k-points, bands at 173 k-points, spin-polarised): 11 s on 16 vCPUs (AMD EPYC).", "PBEsol+U single point with band energies (10 atoms, 288 k-points, bands at 33 k-points, spin-polarised): 17 s on 4 vCPUs (AMD EPYC).", "PBEsol+U DFPT Γ-point phonons, permittivity and Born charges with their ground state (10 atoms, 288 k-points, 1,152-point k-mesh for the field's response in a reduced basis, spin-polarised): 8.5 min on 16 vCPUs (AMD EPYC).", "Together these used 2.8 vCPU-hours."]}}